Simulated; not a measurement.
{"formula": "Ba3W2O9", "space_group": "R-3c", "property": "point defect", "of": {"defect": "O vacancy", "site": ["O", "18e", 0.8549, 0, 0.25]}, "method": {"name": "DD-RSH-CAM supercell at one k-point, with the atoms held where r²SCAN left them after a search in PBEsol, and corrected for its size", "program": "VASP 6.6.1, with our DFT code for the band gap and the permittivities, and pydefect 0.10.1 for the correction", "known_error": "Seven anion vacancies' levels were 0.2 eV from measured ones on average."}, "notes": ["The remaining notes are on the crystal's structure and ground state.", "In a wide-gap oxide of Ti, V, Nb, Ta, Mo or W, the gap in r²SCAN is typically 0 to 15% below the measured edge of absorption, by our tests."], "caution": "Some of these results are doubtful; see the notes after them.", "structure": {"cell": {"a": 10.158, "c": 13.996}, "sites": [["Ba", "18e", 0.3291, 0, 0.25], ["W", "12c", 0, 0, 0.145], ["O", "18e", 0.8549, 0, 0.25], ["O", "36f", -0.0014, 0.1604, 0.0897]], "relaxed_in": "r²SCAN", "starting_structure": "a measured one from the Crystallography Open Database"}, "values": {"host_band_gap_eV": 6.46, "stable_charges": [2, 0], "further_charges_may_be_stable": true, "transition_levels": [{"charges": "+2/0", "above_valence_band_eV": 3.87, "below_conduction_band_eV": 2.59}]}, "ground_state": {"method": "r²SCAN", "program": "our DFT code", "energy_above_hull_meV_per_atom": 0, "magnetic_order": "none"}, "notes_on_the_results": {"notes": ["Charges from +2 to 0 were calculated, in a supercell of 56 atoms whose images lie 10.2 Å apart. There, at one mean-value k-point, away from Γ, VASP relaxed seven defect structures with PBEsol, and then, with r²SCAN, the best at each charge that the defect held. A relaxation stops, often at its first step in the second functional, once it is predicted to gain under 4 meV more in the first or 8 meV in the second, and that gain is counted. One that runs out of steps may have up to 50 meV left. The size correction (after Kumagai and Oba) uses a static permittivity of 17.2 to 18.2 by axis. Of two sites it is on the one that is lowest at a charge of +2, by 0.61 eV in PBEsol. Its other charges were started only there, and on another site its levels may differ.", "VASP then ran DD-RSH-CAM on three of the defect's structures and on the perfect cell, with the atoms held. Those are the states that were stable in r²SCAN or might become so, and the hybrid hasn't tested any other charge. The valence-band top is the perfect cell's highest level, moved by r²SCAN's step from its k-point to the true top, and the gap of 6.5 eV is DD-RSH-CAM's by our DFT code. These values leave out spin–orbit coupling, which narrows the ground state's gap by 0.05 eV. DD-RSH-CAM's share of exact exchange falls from 100% at short range to 26% at long range, which is the inverse of the crystal's electronic permittivity, and is half way between at 0.3 Å. Where a band edge is made of d levels whose shell isn't full, DD-RSH-CAM's gap can be far too wide: by 1 to 3 eV in the monoxides from MnO to NiO (Liu et al., 2020, J. Phys.: Condens. Matter 32, 015502). In our tests it is 0.7 eV too wide in TiO₂, whose shell is empty, and in LiCoO₂, whose cobalt has no moment, it is 6.5 eV where HSE06 gives 4.2.", "As the Fermi level rises through the gap, the defect's charge goes from +2 to 0. (+2/0) lies 3.87 eV above the valence-band top and 2.59 eV below the conduction-band bottom. It takes more than one electron at once, but there the charge +1 lies 0.05 eV higher, so near that a negative U isn't shown. No negative state was found to be stable in the gap.", "Counting from the valence-band top, the study from r²SCAN's energies, in HSE06's gap of 5.0 eV, has (+2/+1) at 2.86 eV; (+1/0) at 2.97 eV. That puts (+2/+1) 2.15 eV and (+1/0) 2.04 eV below HSE06's conduction-band bottom.", "At a charge of +2, its 2 nearest W (at first 2.08 Å away) move about 0.15 Å outwards. At a charge of 0, its 2 nearest W (at first 2.08 Å away) move about 0.05 Å inwards.", "No run was made at a negative charge, since the search stops where PBEsol shows no level of the defect's own for more electrons, so such a state isn't ruled out."]}, "run_times": {"this_property": ["Our DFT code, r²SCAN DFPT permittivity and Born charges with their ground state (28 atoms, 3×3×3 k-mesh, further k-points of its own for the field's response): 15 s on 16 vCPUs (AMD EPYC).", "Our DFT code, RPA@r²SCAN dielectric matrix at one q-point with its ground state (28 atoms, 4 k-points, 1,739 empty bands, 150 eV screening cutoff): 57 s on 16 vCPUs (AMD EPYC).", "Our DFT code, DD-RSH-CAM single point (28 atoms, 3×3×3 k-mesh): 74 s on 16 vCPUs (AMD EPYC).", "Our DFT code, DD-RSH-CAM's screened stand-in single point with band energies (28 atoms, 3×3×3 k-mesh, bands at 2 k-points): 99 s on 16 vCPUs (AMD EPYC).", "Our DFT code, HSE06 single point with band energies (28 atoms, 3×3×3 k-mesh, bands at 2 k-points): 1.7 min on 16 vCPUs (AMD EPYC).", "Our DFT code, r²SCAN single point with band energies (28 atoms, 54 k-points, bands at 4 k-points): 16 s on 4 vCPUs (AMD EPYC).", "Our DFT code, r²SCAN DFPT Γ-point phonons, permittivity and Born charges with their ground state (28 atoms, 3×3×3 k-mesh, further k-points of its own for the field's response): 56 s on 16 vCPUs (AMD EPYC).", "pydefect, finite-size charge corrections, 9 runs: 2 to 3 s each on 4 vCPUs (AMD EPYC), summing to 19 s.", "Its runs, timed or not, include those on the perfect crystal, and the semilocal search for the defect's structures."]}}